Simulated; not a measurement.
{"formula": "ThOTe", "space_group": "P4/nmm", "property": "relaxed structure and ground state", "method": {"name": "PBEsol", "program": "dft", "in_general": "The crystal is relaxed with density functional theory in a plane-wave PAW code, using PBEsol, a GGA functional, with spin. DFT starts from a learned potential's guess (PET-MAD or PET-OMat) where that lies near the starting structure, and from the starting structure too where the guess goes far. A few collinear magnetic orders are tried wherever a moment survives, and the relaxation keeps the starting symmetry unless such an order lowers it. All this is at 0 K, for perfectly ordered crystals, without zero-point energy, spin–orbit coupling, a Hubbard U or long-range dispersion forces."}, "notes": ["Thorium has no stable isotope, so this crystal is radioactive."], "values": {"volume_Å3_per_atom": 21.02, "density_g_per_cm3": 9.89, "formation_energy_eV_per_atom": -2.673, "band_gap_eV": 0.0, "magnetic_order": "none"}, "structure": {"origin_choice": 2, "cell": {"a": 4.1, "c": 7.503}, "sites": [["Th", "2c", 0.25, 0.25, 0.1692], ["O", "2a", 0.75, 0.25, 0], ["Te", "2c", 0.25, 0.25, 0.6327]], "relaxed_in": "PBEsol", "starting_structure": "a measured one from the Crystallography Open Database", "before_relaxation": {"space_group": "P4/nmm", "origin_choice": 2, "cell": {"a": 4.128, "c": 7.558}, "sites": [["Th", "2c", 0.25, 0.25, 0.1708], ["O", "2a", 0.75, 0.25, 0], ["Te", "2c", 0.25, 0.25, 0.6348]]}}, "measured": ["Measured at an unlisted temperature: a = 4.128 Å and c = 7.558 Å (Beck and Dausch, Zeitschrift für anorganische und allgemeine Chemie 571, 162, 1989; COD 1539644). The relaxed volume is 2.1% smaller. In the measured cell, the relaxed fractional coordinates put every atom within 0.02 Å of its measured place."], "notes_on_the_results": {"notes": ["Relaxed ThOTe: space group P4/nmm, 6 atoms in the primitive cell, 21.02 Å³ per atom, 9.89 g/cm³", "Neighbours: Th has 4 O at 2.41 Å and 5 Te (4 at 3.26 and 1 at 3.48 Å) [1 more Te at 4.03 Å]. O has 4 Th at 2.41 Å. Te has 5 Th (4 at 3.26 and 1 at 3.48 Å). The shortest Th–Th distance is 3.85 Å.", "DFT ends in this structure both from the starting structure and from a learned potential's guess.", "Formation energy: −2.673 eV per atom, from fcc Th (space group Fm-3m), O₂ molecules and trigonal Te (space group P3_121).", "Magnetism: no moments. No lower state came from starting with parallel spins.", "Band gap (PBEsol): none, or under 0.05 eV, as the valence and conduction bands touch or nearly do. They are at most 0.01 eV apart, and the search goes no further. The density of states at the Fermi level, averaged over about 0.1 eV, is under 0.02 per eV per atom."]}, "run_times": {"this_calculation": ["PBEsol single point, 6 runs (6 atoms): from 4 s (64 k-points, spin-polarised) to 17 s (720 k-points) on 4 vCPUs (AMD EPYC), summing to 48 s.", "PBEsol relaxation, 3 runs (6 atoms): from 7 s (128 k-points, 5 steps) to 11 s (294 k-points, 4 steps) on 4 vCPUs (AMD EPYC), summing to 28 s.", "PBEsol single point with band energies, 2 runs (6 atoms, 384 k-points): 4 s (bands at 3 k-points) and 16 s (bands at 160 k-points) on 4 vCPUs (AMD EPYC).", "PBEsol single point with band energies (6 atoms, 384 k-points, bands at 513 k-points): 9 s on 16 vCPUs (AMD EPYC).", "Together these used 8.8 vCPU-minutes."]}}